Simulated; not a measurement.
{"material": "amorphous As₃₅In₁₇Se₄₈", "family": "selector and phase-change alloys", "design": {"base": "Se", "second": "As", "second_percent": 35, "third": "In", "third_percent": 17, "fourth": null, "fourth_percent": 0}, "nominal_atomic_percent": {"As": 35.0, "In": 17.0, "Se": 48.0}, "method": "One cell of this glass, which learned potentials quenched from the melt and DFT then relaxed. One cell's values scatter about the glass's. The melts were cooled under a load, which was chosen to bring six trial glasses near their measured densities. So fast a quench leaves more disorder than a real glass has, and the composition may really crystallise or unmix. VASP then calculated the cells in r²SCAN+rVV10 at one k-point, without spin. A cell counts as relaxed if no force is over 0.15 eV/Å. A learned potential proposes how the ions follow a strain or a field, and directions in which it slides are pinned. That can leave one cell's modulus a fifth too high. The moduli are Voigt's averages, an upper bound. Neighbours are counted within 0.4 Å of the sum of their covalent radii but not across four-membered rings, and their means are over the atoms. The mean bond length averages each kind of bond's median. The formation energy is from the elements' crystals and molecules, whose runs had their own cutoff and k-meshes, with no correction. The electrons' responses are plain r²SCAN's. The spectrum is of independent electrons on a finer mesh, with the empty bands raised by HSE06's shift. Tauc's line is fitted where α is 100,000 to 400,000 per cm. The index is at 1550 nm, from that spectrum alone. The index leaves out the defects' absorption, below the Tauc gap or under 0.25 eV in r²SCAN. A nearly gapless cell's index can be a fifth from the others'.", "check_against_measurements": {"summary": "Against measurements on chalcogenide films and glasses, this method's mean error, and its root-mean-square error in a change, were: density 3% low and 4% (32 cases, and 1 with no value); Young's modulus 14% low and 20% (32 cases); index 7% high and 11% (18 cases); dielectric constant κ 4% high and 24% (8 cases, and 2 with no value); Tauc gap 22% low and 29% (27 cases). Over amorphous materials of all sorts, they were 1% high and 2% for 50 bond lengths, and 1% high and 13% for 53 coordination numbers. Between like materials the Tauc gap did no better than predicting no change. There were too few cases to judge dielectric constant κ. No formation energy or thermal conductivity was compared.", "properties": {"density": {"bar": "met", "least_change_taken_as_resolved": "10%"}, "Young's modulus": {"bar": "missed, with an error in a change of 20%, against a bar of 13% and 44% for predicting no change", "least_change_taken_as_resolved": "22%"}, "refractive index": {"bar": "missed, with an error in a change of 11%, against a bar of 3.5% and 22% for predicting no change", "least_change_taken_as_resolved": "13%"}, "mean bond length": {"bar": "missed, with an error in a change of 2.7% among films, against a bar of 2% and 22% for predicting no change", "least_change_taken_as_resolved": "4%"}, "mean coordination number": {"bar": "missed, with an error in a change of 13% (15% among films), against a bar of 10% and 69% for predicting no change", "least_change_taken_as_resolved": "17%"}}, "failed": {"Tauc gap, between like materials": "an error in a change of 29%, against a bar of 9% and 24% for predicting no change"}}, "atoms_in_the_cell": {"As": 35, "In": 17, "Se": 48}, "density_g_per_cm3": 5.033, "youngs_modulus_gpa": 25.527, "mean_coordination": 3.1, "mean_bond_length_angstrom": 2.584, "formation_energy_ev_per_atom": -0.218, "bulk_modulus_gpa": 21.91, "shear_modulus_gpa": 9.774, "failures": [], "structure_from_the_learned_potential": {"cubic_cell_side_angstrom": 14.008, "positions_angstrom": {"As": [[8.159, 12.418, 5.906], [6.857, 9.08, 7.174], [13.817, 8.987, 2.028], [1.561, 11.915, 5.271], [13.823, 2.266, 1.86], [8.116, 2.0, 4.763], [5.824, 2.958, 4.857], [5.996, 11.26, 6.354], [11.503, 11.534, 5.827], [9.021, 1.183, 1.255], [3.42, 9.358, 6.971], [13.794, 9.073, 6.177], [9.525, 12.562, 11.939], [14.0, 6.928, 0.382], [13.429, 10.788, 4.46], [5.267, 2.542, 10.948], [13.967, 6.827, 11.819], [5.43, 7.032, 4.553], [8.498, 10.109, 8.753], [10.489, 0.593, 10.8], [4.823, 8.07, 13.574], [6.081, 12.51, 8.512], [1.408, 7.882, 4.762], [11.122, 4.807, 6.551], [5.549, 10.685, 10.138], [5.009, 8.679, 8.809], [8.202, 1.477, 11.014], [9.389, 10.421, 5.115], [7.733, 9.852, 11.126], [7.316, 0.417, 2.953], [8.573, 12.512, 8.36], [1.265, 10.363, 7.743], [13.845, 6.111, 3.916], [0.016, 4.201, 5.556], [7.013, 1.917, 13.901]], "In": [[1.792, 3.322, 10.937], [7.316, 9.108, 2.225], [7.668, 5.333, 2.402], [12.126, 3.655, 9.673], [3.472, 11.374, 11.99], [12.544, 10.173, 10.333], [0.353, 13.46, 10.549], [8.016, 4.087, 8.769], [2.998, 0.972, 13.874], [10.455, 6.789, 9.641], [10.964, 7.417, 2.02], [2.706, 1.047, 4.43], [12.258, 13.744, 13.771], [3.152, 8.233, 1.735], [3.475, 3.948, 7.784], [6.443, 6.042, 12.567], [12.624, 0.605, 7.108]], "Se": [[7.85, 7.495, 10.729], [8.806, 11.113, 2.914], [4.844, 9.224, 3.479], [1.556, 10.198, 1.06], [12.543, 12.543, 8.892], [2.394, 3.776, 5.323], [11.77, 7.889, 11.801], [13.319, 11.742, 12.427], [10.682, 2.604, 7.519], [5.689, 1.9, 1.916], [2.028, 5.954, 1.1], [5.806, 4.814, 10.265], [3.597, 1.813, 9.364], [2.689, 12.633, 3.35], [4.243, 12.768, 0.009], [7.802, 7.337, 4.305], [9.658, 12.948, 0.325], [2.672, 7.082, 6.631], [8.669, 7.284, 0.797], [1.193, 0.022, 6.399], [9.09, 5.953, 7.266], [5.077, 5.587, 2.657], [9.318, 3.685, 3.563], [0.829, 1.26, 12.473], [13.033, 2.543, 4.149], [7.864, 4.207, 13.884], [3.884, 3.34, 12.829], [5.863, 4.497, 6.776], [11.258, 1.855, 12.662], [9.823, 4.429, 10.777], [0.692, 8.958, 9.598], [2.262, 2.348, 2.083], [10.675, 9.232, 8.417], [2.17, 5.398, 9.438], [13.454, 4.5, 11.954], [13.982, 1.918, 9.062], [11.796, 9.733, 1.121], [11.721, 7.145, 4.53], [2.641, 12.494, 9.865], [12.25, 5.445, 0.902], [12.614, 5.862, 8.224], [7.268, 13.306, 11.617], [3.246, 8.718, 11.915], [13.399, 13.936, 2.041], [11.166, 13.753, 5.131], [5.001, 0.909, 5.719], [6.288, 9.904, 13.8], [7.431, 1.569, 8.755]]}}, "structure_relaxed_by_dft": {"cubic_cell_side_angstrom": 14.026, "positions_angstrom": {"As": [[8.197, 12.349, 5.894], [6.973, 9.005, 7.198], [13.773, 9.307, 2.401], [1.892, 11.916, 5.12], [13.877, 2.285, 1.821], [8.182, 2.233, 4.854], [5.881, 3.207, 4.914], [6.064, 11.139, 6.348], [11.56, 11.565, 5.646], [9.208, 1.352, 1.356], [3.417, 9.341, 7.036], [13.831, 9.167, 6.208], [9.443, 12.467, 12.078], [13.805, 7.113, 0.381], [13.646, 10.881, 4.437], [5.297, 2.565, 11.025], [13.918, 6.819, 11.921], [4.989, 6.733, 4.139], [8.567, 10.095, 8.811], [10.323, 0.267, 10.566], [4.783, 8.108, 13.481], [6.149, 12.424, 8.499], [1.4, 7.875, 4.84], [11.145, 4.632, 6.679], [5.572, 10.599, 10.138], [5.083, 8.576, 8.817], [8.137, 1.351, 10.995], [9.426, 10.389, 4.994], [7.742, 9.855, 11.186], [7.46, 0.576, 3.079], [8.635, 12.477, 8.368], [1.278, 10.425, 7.819], [13.798, 6.137, 3.944], [0.022, 4.204, 5.535], [7.202, 1.979, 13.988]], "In": [[1.853, 3.447, 11.125], [7.064, 9.068, 2.33], [7.715, 5.348, 2.358], [12.214, 3.455, 9.875], [3.423, 11.374, 11.95], [12.55, 10.1, 10.328], [0.431, 13.516, 10.382], [8.022, 4.101, 8.9], [3.028, 0.992, 13.926], [10.543, 6.754, 9.637], [10.934, 7.515, 2.184], [2.723, 1.18, 4.465], [12.44, 13.759, 13.57], [2.947, 8.292, 1.412], [3.439, 4.008, 7.88], [6.475, 6.035, 12.709], [12.653, 0.556, 7.111]], "Se": [[7.899, 7.504, 10.865], [8.497, 11.154, 2.937], [4.54, 9.047, 3.383], [1.404, 10.363, 1.082], [12.565, 12.509, 8.845], [2.417, 3.856, 5.365], [11.703, 7.909, 11.836], [13.476, 11.699, 12.317], [10.696, 2.464, 7.766], [5.786, 1.914, 1.921], [1.813, 5.999, 1.006], [5.809, 4.85, 10.371], [3.539, 1.884, 9.506], [2.926, 12.828, 3.267], [4.292, 12.798, 13.924], [7.333, 7.192, 4.426], [9.834, 13.125, 0.367], [2.64, 7.088, 6.75], [8.622, 7.439, 0.917], [1.281, 13.917, 6.338], [9.133, 5.888, 7.291], [5.109, 5.484, 2.058], [9.451, 3.805, 3.547], [0.871, 1.235, 12.453], [13.192, 2.437, 4.165], [8.08, 4.238, 13.886], [3.975, 3.371, 12.965], [5.848, 4.596, 6.935], [11.362, 1.697, 12.174], [9.856, 4.491, 10.842], [0.663, 8.875, 9.526], [2.299, 2.44, 2.073], [10.718, 9.184, 8.382], [2.192, 5.488, 9.573], [13.488, 4.466, 12.102], [0.16, 1.888, 8.887], [11.664, 9.963, 1.568], [11.686, 7.074, 4.699], [2.742, 12.524, 9.778], [12.102, 5.552, 0.943], [12.673, 5.68, 8.295], [7.194, 13.232, 11.692], [3.195, 8.729, 11.797], [13.491, 13.959, 1.898], [11.145, 13.792, 5.081], [5.1, 1.078, 5.634], [6.201, 9.961, 13.817], [7.257, 1.599, 8.79]]}}, "run_times": ["melt and quench on a learned NEP in LAMMPS, and an anneal on PET-MAD-S 1.6, 6 runs (100 atoms): 1,177 to 1,246 s each on 4 vCPUs (AMD EPYC).", "r²SCAN+rVV10 relaxation in VASP, 6 runs (100 atoms): 423 to 2,032 s each on 16 vCPUs (AMD EPYC, Intel Xeon).", "r²SCAN response to a field in VASP, 4 runs (100 atoms): 1,697 to 2,156 s each on 16 vCPUs (AMD EPYC, Intel Xeon).", "r²SCAN+rVV10 force constants in VASP, 4 runs (100 atoms): 422 to 799 s each on 16 vCPUs (AMD EPYC, Intel Xeon).", "r²SCAN+rVV10 elastic constants in VASP, 6 runs (100 atoms): 598 to 829 s each on 16 vCPUs (AMD EPYC, Intel Xeon).", "HSE06 levels in VASP, 4 runs (100 atoms): 183 to 218 s each on 16 vCPUs (AMD EPYC, Intel Xeon).", "r²SCAN optical spectrum in VASP, 4 runs (100 atoms): 402 to 527 s each on 16 vCPUs (AMD EPYC, Intel Xeon)."]}